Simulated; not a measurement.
{"formula": "La6Ru2IrAu", "space_group": "R3", "property": "Mössbauer parameters", "of": {"nucleus": "193Ir"}, "method": {"name": "r²SCAN", "program": "dft", "known_error": "These runs use's own PAW data, which differ from the ground state's."}, "notes": ["Spin–orbit coupling is left out, which can move the gradients at and beside Ir and Au. In our tests it moved some heavy elements' by next to nothing, and Bi's in Bi₂Se₃ by over half."], "structure": {"cell": {"a": 7.275, "c": 19.998}, "sites": [["La", "9b", -0.0001, 0.6367, 0], ["La", "9b", 0.0126, 0.3442, 0.5054], ["Ru", "3a", 0, 0, 0.2553], ["Ru", "3a", 0, 0, 0.7602], ["Ir", "3a", 0, 0, 0.5827], ["Au", "3a", 0, 0, 0.0808]], "relaxed_in": "r²SCAN", "starting_structure": "a calculated one from the Alexandria database"}, "values": {"sites": {"Ir": {"isomer_shift_mm_per_s": 3.67, "quadrupole_splitting_mm_per_s": -1.37, "Vzz_1e21_V_per_m2": -8.89, "asymmetry": 0, "Vzz_axis": "along c"}}}, "ground_state": {"method": "r²SCAN", "program": "dft", "energy_above_hull_meV_per_atom": 77, "magnetic_order": "none"}, "notes_on_the_results": {"notes": ["The parameters are for atoms at rest. Velocities are for the γ ray of 73 keV. The splitting has the sign of eQVzz, for the ground level's tabulated quadrupole moment Q of +751 mb (Stone, IAEA, INDC(NDS)-0833, 2021).", "By Löwdin's projections in the DFT code, Ir's d orbitals hold 8.12 electrons, and dxy + dx²−y² − (dxz + dyz)/2 − dz² is 0.00, with z along the axis of Vzz. These counts move charge from anions to cations, so they compare only between sites with like neighbours, and to about 0.03 electron. A positive imbalance makes Vzz more positive, but uneven p orbitals, which aren't counted, often outweigh it.", "The isomer shift is against Ir metal, from the density at the nucleus by a straight line that is fitted to the measured shifts of 7 sites. So few sites make the known error itself unsure, and five of them are complex ions, which we calculated in salts of our own choice."]}, "run_times": {"this_property": ["r²SCAN single point with electric field gradients (10 atoms, 11×11×11 k-mesh): 2.2 min on 16 vCPUs (Intel Xeon).", "r²SCAN single point with electric field gradients on a coarser k-mesh as a check (10 atoms, 9×9×9 k-mesh): 6.3 min on 4 vCPUs (Intel Xeon).", "r²SCAN single point (10 atoms, 324 k-points): 26 s on 16 vCPUs (AMD EPYC).", "Together these used 67 vCPU-minutes."]}}